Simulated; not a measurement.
{"formula": "LiNdTi2O6", "space_group": "Pmc2_1", "property": "lattice thermal conductivity", "of": {"temperature_K": 300}, "method": {"name": "the phonons' Boltzmann equation with three-phonon, four-phonon and isotope scattering, and wave-like tunnelling between branches, on forces from r²SCAN", "program": "Our DFT code, phono3py 4.13 and FourPhonon 1.3, with our own scripts for the force constants", "known_error": "In our test of r²SCAN near 300 K on 44 crystals that are bonded in three dimensions, it lay typically 13% above single crystals' measured values and 50% above polycrystals', and one in ten was off by a factor of 2."}, "notes": ["The crystal is taken as perfectly ordered, and any mixing of its elements on one kind of site, as in a solid solution, would usually lower the conductivity, and greatly if their masses differ widely.", "The conductivity is a mean over directions, for the perfect lattice as it is at 0 K, whether or not that survives to this temperature.", "The force constants were fitted to the forces in 70 randomly displaced supercells, with Born charges found by perturbation theory in our DFT code with r²SCAN.", "The strongest bonds set the cubic forces' share, which says little of a loosely held atom.", "The carriers' medians are weighted by the heat that each mode carries, and that of the free path needn't be the product of the other two. These medians follow whichever modes still carry the heat, so more scattering can raise them.", "Branches are counted from the lowest at each wavevector.", "The phonons' mesh has 315 wavevectors, and a listed mode's share of the heat is that of all its equivalent wavevectors together. The modes nearest Γ also stand for the longer waves that the mesh misses, so their shares, and those of the lowest frequencies, depend on the mesh.", "Tunnelling between branches is in the conductivity, and is left out of the shares of the heat and of the medians.", "The 4f levels of Nd, which scatter phonons and hold heat in a real crystal, are left out.", "An element's sites are numbered in the order in which the structure lists them.", "Wavevectors q are in the reciprocal axes of the conventional cell.", "Our tests of these vibrations against measurement had no crystal with a partly filled 4f shell in the core.", "The remaining notes are on the crystal's structure and ground state.", "Nd is calculated as trivalent, with its 4f electrons held in the core, so their moment and levels are left out. Its PAW file is pslibrary's, regenerated with an added f projector that was set by agreement with VASP.", "The gap in r²SCAN is usually too narrow, but the 4f levels that are left out, above all Pr's and Tb's, can really lie inside a wide gap, and make the real one narrower still."], "structure": {"cell": {"a": 7.62, "b": 5.329, "c": 5.54}, "sites": [["Li", "2a", 0, 0.2106, 0], ["Nd", "2b", 0.5, 0.2354, 0.0782], ["Ti", "4c", 0.2332, 0.2619, 0.6006], ["O", "2a", 0, 0.1521, 0.6319], ["O", "2b", 0.5, 0.3257, 0.647], ["O", "4c", 0.2135, 0.4439, 0.9342], ["O", "4c", 0.2976, 0.0398, 0.3548]], "relaxed_in": "r²SCAN", "starting_structure": "a calculated one from the Materials Project"}, "values": {"conductivity_W_per_m_K": 4.3, "conductivity_by_axis_W_per_m_K": {"a": 4.4, "b": 4.3, "c": 4.3}, "isotopically_pure_conductivity_W_per_m_K": 4.4, "conductivity_in_100_nm_grains_W_per_m_K": 3.0, "conductivity_by_axis_within_one_100_nm_grain_W_per_m_K": {"a": 3.1, "b": 3.0, "c": 3.0}, "frequency_below_which_heat_is_carried_in_100_nm_grains_cm-1": {"50%": 79, "90%": 296}, "percent_of_heat_by_the_lowest_three_branches_in_100_nm_grains": 70, "lattice_thermal_diffusivity_mm2_per_s": 1.5, "isochoric_heat_capacity_MJ_per_m3_K": 2.82, "heat_carriers": {"median_free_path_nm": 38, "median_speed_km_per_s": 3.6, "median_lifetime_ps": 8.8, "percent_of_heat_capacity_that_carries_half_the_heat": 0.38}, "frequency_below_which_heat_is_carried_cm-1": {"50%": 61, "90%": 220}, "percent_of_heat_by_frequency_cm-1": {"0 to 50": 38, "50 to 100": 39, "100 to 150": 6, "150 to 200": 6, "200 to 250": 3, "250 to 300": 1, "300 to 350": 1, "350 to 400": 1, "over 400": 4}, "percent_of_heat_by_branch": {"1": 23, "2": 38, "3": 19, "4": 1, "5": 1, "6": 1, "7 to 60": 17}, "modes_that_carry_the_most_heat": [{"branch": 2, "at": "q = (1/5, 0, 0)", "equivalent_wavevectors": 2, "frequency_cm-1": 37, "speed_km_per_s": 3.9, "lifetime_ps": 68, "percent_of_heat": 6.6}, {"branch": 2, "at": "q = (0, 0, 1/7)", "equivalent_wavevectors": 2, "frequency_cm-1": 34, "speed_km_per_s": 4.0, "lifetime_ps": 53, "percent_of_heat": 5.5}, {"branch": 2, "at": "q = (0, 1/9, 0)", "equivalent_wavevectors": 2, "frequency_cm-1": 30, "speed_km_per_s": 4.2, "lifetime_ps": 61, "percent_of_heat": 5.1}, {"branch": 3, "at": "q = (0, 0, 1/7)", "equivalent_wavevectors": 2, "frequency_cm-1": 58, "speed_km_per_s": 6.4, "lifetime_ps": 18, "percent_of_heat": 4.6}, {"branch": 2, "at": "q = (0, 1/9, 1/7)", "equivalent_wavevectors": 4, "frequency_cm-1": 44, "speed_km_per_s": 3.8, "lifetime_ps": 24, "percent_of_heat": 3.5}, {"branch": 2, "at": "q = (1/5, 1/9, 1/7)", "equivalent_wavevectors": 8, "frequency_cm-1": 56, "speed_km_per_s": 3.5, "lifetime_ps": 14, "percent_of_heat": 3.2}, {"branch": 1, "at": "q = (1/5, 0, 0)", "equivalent_wavevectors": 2, "frequency_cm-1": 37, "speed_km_per_s": 3.9, "lifetime_ps": 30, "percent_of_heat": 2.9}, {"branch": 1, "at": "q = (1/5, 1/9, 0)", "equivalent_wavevectors": 4, "frequency_cm-1": 43, "speed_km_per_s": 3.6, "lifetime_ps": 20, "percent_of_heat": 2.7}], "heat_capacity_weighted_anharmonic_linewidth_percent_of_frequency": 2.7, "cubic_forces_at_classical_thermal_displacements_percent_of_harmonic": 14, "four_phonon_percent_of_heat_carrying_phonons_scattering": 4, "tunnelling_percent_of_conductivity": 15}, "ground_state": {"method": "r²SCAN", "program": "our DFT code", "energy_above_hull_meV_per_atom": 13, "magnetic_order_without_4f_moments": "none"}, "notes_on_the_results": {"notes": ["The conductivity would be 4% higher without four-phonon scattering, and unchanged in the relaxation-time approximation.", "Our own correction for the longest sound waves, which phono3py's mesh samples poorly, gives 18% of the conductivity.", "The grains' walls are taken to scatter every phonon. The conductivity in grains includes 0.66 W/(m K) of tunnelling, which was calculated again with the walls' scattering added to the modes' widths. The values by axis within one grain include tunnelling.", "Tunnelling isn't calculated again for the mean values without four-phonon scattering and with one isotope of each element, but is held at 0.66 W/(m K).", "By the fitted force constants, the lowest optical mode at Γ is 124 cm⁻¹, moving the atoms mostly along b, with 63% of its kinetic energy on Nd, 17% on O (10% on O3) and 17% on Ti; and the lowest mode of the waves that double the cell, at q = (1/2, 0, 0), is 67 cm⁻¹, moving the atoms mostly along c, with 62% of its kinetic energy on Nd, 19% on O and 19% on Ti. A mode can be low because its atoms are heavy, so these shares needn't show which atom is held most loosely.", "A separate calculation of its harmonic spectrum, by frozen waves, found no imaginary mode at its own wavevectors."]}, "run_times": {"this_property": ["Drawing of randomly displaced supercells: 2 s on 4 vCPUs (AMD EPYC).", "Our DFT code, r²SCAN single point, 68 runs: from 8 s (60 atoms, 2×2×2 k-mesh) to 36 s (100 atoms, 6 k-points) on 16 vCPUs (AMD EPYC), summing to 15 min.", "Our DFT code, r²SCAN single point, 6 runs (60 atoms, 6 k-points): 12 to 21 s each on 4 vCPUs (AMD EPYC), summing to 1.9 min.", "Our DFT code, r²SCAN DFPT permittivity and Born charges with their ground state (20 atoms, 36 k-points, 144-point k-mesh for the field's response in a reduced basis): 2.0 min on 16 vCPUs (AMD EPYC).", "phono3py and FourPhonon, phonon Boltzmann transport with three-phonon scattering and randomly sampled four-phonon processes, after a fit of force constants to given forces (20 atoms, 315 three-phonon q-points): 5.5 min on 16 vCPUs (AMD EPYC).", "Together these used 6.2 vCPU-hours."]}}